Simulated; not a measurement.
{"formula": "NbO(PO4)", "space_group": "Pnma", "property": "relaxed structure and formation energy", "method": {"name": "r²SCAN", "program": "dft", "known_error": "On oxides and halides in our tests, it missed measured formation enthalpies by 0.07 eV per atom and volumes by 1% on average. Its competing phases and elements may have used one too. Put on one zero, their energies agreed within 0.13 meV per atom in nine of ten, but about one magnetic run in fifty ended in another state."}, "notes": ["The hull is built from a list of measured and predicted phases of these elements, in the same method. Most of those were relaxed by a learned potential and then loosely by DFT, which in a few left the potential's cell as it was.", "In our tests the cohesive energies of 22 transition metals missed by 0.4 eV per atom on average, and a compound carries its elements' errors in proportion.", "A label such as O1 counts that element's sites, in the structure's order.", "The formation energy is relative to bcc Nb, black P (measured enthalpies usually start from red P or else from white P, which lies higher) and O₂ molecules.", "The gap in r²SCAN is typically 20 to 30% too narrow, by our tests."], "caution": "Some of these results are doubtful; see the notes after them.", "structure": {"cell": {"a": 11.337, "b": 5.373, "c": 6.725}, "sites": [["Nb", "4c", 0.0624, 0.25, 0.1679], ["P", "4c", 0.3461, 0.25, 0.9726], ["O", "4a", 0, 0, 0], ["O", "4c", 0.2148, 0.25, 0.0286], ["O", "4c", 0.4179, 0.25, 0.1659], ["O", "8d", 0.1273, 0.5158, 0.3537]], "relaxed_in": "r²SCAN", "before_relaxation": {"source": "a measured one from the Crystallography Open Database", "space_group": "Pnma", "cell": {"a": 11.304, "b": 5.316, "c": 6.64}, "sites": [["Nb", "4c", 0.0624, 0.25, 0.1688], ["P", "4c", 0.3456, 0.25, 0.9718], ["O", "4a", 0, 0, 0], ["O", "4c", 0.2151, 0.25, 0.029], ["O", "4c", 0.4179, 0.25, 0.1646], ["O", "8d", 0.1287, 0.5171, 0.3524]]}}, "values": {"formation_energy_eV_per_atom": -2.692, "energy_above_hull_meV_per_atom": 0, "cohesive_energy_eV_per_atom": 6.12, "band_gap_eV": 2.78, "gap_is_direct": false, "least_direct_gap_eV": 2.79, "density_g_per_cm3": 3.31, "volume_Å3_per_atom": 14.63, "magnetic_order": "none", "dimensions_of_bonding": 3, "is_polar": false, "nearest_neighbours_Å": {"P–O": 1.52, "Nb–O": 1.89}, "neighbours": {"Nb": "6 O at 1.89 to 2.03 Å [NbO₆ octahedron]", "P": "4 O (2 at 1.52, 1 at 1.53 and 1 at 1.54 Å)", "O1": "2 Nb at 1.89 Å (180° apart)", "O2": "1 P at 1.54 Å and 1 Nb at 1.96 Å (P–O–Nb 166°)", "O3": "1 P at 1.53 Å and 1 Nb at 1.98 Å (P–O–Nb 156°)", "O4": "1 P at 1.52 Å and 1 Nb at 2.03 Å (P–O–Nb 167°)"}, "shortest_distances_of_other_pairs_Å": {"Nb–Nb": 3.78}, "lowest_mixture_of_other_formulas": [{"formula": "Nb5O2(PO4)7", "space_group": "C2/c", "share_of_atoms": 0.828, "formation_energy_eV_per_atom": -2.613}, {"formula": "Nb9O21(PO4)", "space_group": "I-4", "share_of_atoms": 0.172, "formation_energy_eV_per_atom": -2.857, "structure_is_from": "the Materials Project"}], "energy_above_that_mixture_meV_per_atom": -37}, "measured": ["Measured at an unlisted temperature: a = 11.304 Å, b = 5.316 Å and c = 6.640 Å (Serra and Hwu, Acta Crystallographica C, 1992; COD 2000976). The relaxed volume is 2.7% larger. In the measured cell, the relaxed fractional coordinates put every atom within 0.02 Å of its measured place.", "Measured: volume 14.25 Å³/atom (diffraction)."], "notes_on_the_results": {"notes": ["A learned potential took the relaxation's first steps, and DFT finished it. Its relaxation looked for no distortion of lower symmetry, except any that an order of spins or orbitals brings. A separate calculation of its harmonic phonons, in the same method, gave an imaginary mode. That may mean that the crystal would distort at 0 K. These values are for the structure as given.", "Through its 6 O, Nb shares corners with 2 Nb (Nb–O–Nb 180°) and 4 P. Through its 4 O, P shares corners with 4 Nb.", "Another structure of this formula, a measured one (COD 8103499) in space group P2_1/c, lies 2 meV per atom below the crystal, which counts as a tie, and its volume is about 2% smaller.", "The relaxed crystal is itself among the listed phases, one from the Materials Project, and the Materials Project or the COD lists a sample in its space group.", "No moments survive from a start with parallel spins.", "The band gap is indirect, from the zone-boundary point k = (0.5, 0, 0.5) to Γ. The least direct gap lies at Γ. Here k is in the reciprocal axes of the conventional cell."]}, "run_times": {"relaxation_and_ground_state": ["The learned potential PET-MAD, first guess at the structure, which DFT may not use (28 atoms): 16 s on 4 vCPUs (AMD EPYC).", "r²SCAN single point (28 atoms, 24 k-points, spin-polarised): 43 s on 4 vCPUs (Intel Xeon).", "r²SCAN single point (28 atoms, 108 k-points): 10 s on 16 vCPUs (AMD EPYC).", "r²SCAN relaxation (28 atoms, 24 k-points, 5 steps): 8 s on 16 vCPUs (AMD EPYC).", "r²SCAN single point with band energies, 2 runs (28 atoms, 24 k-points): 7 s (bands at 15 k-points) and 12 s (bands at 52 k-points) on 16 vCPUs (AMD EPYC).", "r²SCAN single point with band energies (28 atoms, 24 k-points, bands at 10 k-points): 14 s on 4 vCPUs (AMD EPYC).", "Together these used 15 vCPU-minutes."]}}